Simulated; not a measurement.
{"formula": "MoBr3", "space_group": "Pmmn", "property": "relaxed structure and ground state", "method": {"name": "RPBE", "program": "dft", "in_general": "The crystal is relaxed with density functional theory in a plane-wave PAW code, using RPBE, a GGA functional, with spin. DFT starts from a learned potential's guess (PET-MAD or PET-OMat) where that lies near the starting structure, and from the starting structure too where the guess goes far. A few collinear magnetic orders are tried wherever a moment survives, and the relaxation keeps the starting symmetry unless such an order lowers it. All this is at 0 K, for perfectly ordered crystals, without zero-point energy, spin–orbit coupling, a Hubbard U or long-range dispersion forces."}, "caution": "Some of these results are doubtful; see the notes after them.", "structure": {"origin_choice": 2, "cell": {"a": 6.222, "b": 14.122, "c": 8.178}, "sites": [["Mo", "4f", 0.0223, 0.25, 0.2416], ["Br", "2a", 0.25, 0.25, 0.9756], ["Br", "2b", 0.25, 0.75, 0.5098], ["Br", "4e", 0.25, 0.1166, 0.3746], ["Br", "4e", 0.25, 0.6253, 0.8827]], "relaxed_in": "RPBE", "starting_structure": "a measured one from the Crystallography Open Database", "before_relaxation": {"space_group": "Pmmn", "origin_choice": 2, "cell": {"a": 6.077, "b": 11.442, "c": 6.605}, "sites": [["Mo", "4f", 0.0135, 0.25, 0.2461], ["Br", "2a", 0.25, 0.25, 0.9273], ["Br", "2b", 0.25, 0.75, 0.4427], ["Br", "4e", 0.25, 0.0896, 0.4069], ["Br", "4e", 0.25, 0.5955, 0.9082]]}}, "values": {"volume_Å3_per_atom": 44.91, "density_g_per_cm3": 3.1, "formation_energy_eV_per_atom": -0.616, "band_gap_eV": 1.56, "least_direct_gap_eV": 1.61, "magnetic_order": "antiferromagnetic", "net_spin_moment_μB_per_formula_unit": 0.0, "largest_atomic_spin_moment_μB": 1.72}, "measured": ["Measured at 298 K: a = 6.077 Å, b = 11.442 Å and c = 6.605 Å (Merlino et al., Chemistry of Materials, 2004; COD 4000455). The relaxed volume is 56.5% larger. In the measured cell, the relaxed fractional coordinates put the farthest atom 0.44 Å from its measured place."], "notes_on_the_results": {"notes": ["Relaxed MoBr₃: space group Pmmn, 16 atoms in the primitive cell, 44.91 Å³ per atom, 3.10 g/cm³", "Neighbours: Mo has 6 Br (3 at 2.60 and 3 at 2.65 Å) and 1 Mo at 2.83 Å [MoBr₆ octahedron, angles 83 to 93°]. Br1 has 2 Mo at 2.60 Å (66° apart). Br2 has 2 Mo at 2.65 Å (80° apart). Br3 has 2 Mo at 2.60 Å (66° apart). Br4 has 2 Mo at 2.65 Å (80° apart).", "The strongest bonds, judged by their lengths, form chains, and the shortest contact between those is Br–Br at 4.97 Å.", "DFT ends in this structure both from the starting structure and from a learned potential's guess.", "Formation energy: −0.616 eV per atom, from bcc Mo (space group Im-3m) and solid Br₂ (space group Cmce).", "Magnetism: antiferromagnetic, with no net moment. Spins are opposed in all of the Mo–Mo pairs at 2.83 Å and in all at 3.39 Å. The spins form alternating (110) layers, 2.6 to 3.1 Å apart. The moments within atomic spheres, whose radii are about 0.4 of each atom's shortest bond and so grow with it, are Mo ±1.72 μB.", "This is the lowest state found from 23 collinear starts. On the structure relaxed from parallel spins, rougher runs with fewer k-points give the states these energies in meV per Mo, by the share of Mo–Mo pairs that are opposed: all at 2.81 Å, none at 8.03 Å and all at 8.17 Å, −74; this order (all at 2.81 Å, all at 8.03 Å and none at 8.17 Å), −74; all at 2.81 Å, all at 8.03 Å and all at 8.17 Å, −74; all at 2.81 Å, half at 8.03 Å and none at 8.17 Å, −74; parallel, 0. With each relaxed and with the full k-points, this state lies 77 meV per Mo below parallel spins. The list leaves out further states, from −74 up.", "Band gap (RPBE): 1.56 eV, indirect, from Γ to the zone-boundary point k = (0.5, 0.5, 0). The least direct gap is 1.61 eV, at the zone-boundary point k = (0.5, 0.5, 0). Here k is in the reciprocal axes of the conventional cell."], "on_the_method": {"caveats": ["Its layers, chains or molecules are all but unbound in this functional, so its volume probably depends on where the relaxation stopped."]}}, "run_times": {"this_calculation": ["RPBE single point, 45 runs: from 7 s (16 atoms, 24 k-points, light settings) to 31 s (16 atoms, 64 k-points, spin-polarised) on 4 vCPUs (AMD EPYC), summing to 12 min.", "RPBE single point, 23 runs (spin-polarised): from 7 s (32 atoms, 15 k-points, light settings) to 44 s (32 atoms, 18 k-points, light settings) on 16 vCPUs, summing to 5.1 min.", "RPBE relaxation (16 atoms, 48 k-points, 10 steps): 50 s on 4 vCPUs (AMD EPYC).", "RPBE relaxation, 22 runs: from 6 s (16 atoms, 60 k-points, 2 steps) to 84 s (16 atoms, 60 k-points, spin-polarised, 15 steps) on 16 vCPUs, summing to 7.6 min.", "RPBE single point (16 atoms, 24 k-points, spin-polarised, light settings): 37 s on 4 vCPUs (AMD EPYC).", "RPBE single point with band energies, 2 runs (16 atoms, 60 k-points, spin-polarised): 28 s (bands at 39 k-points) and 2.5 min (bands at 81 k-points) on 16 vCPUs (AMD EPYC).", "Together these used 5.1 vCPU-hours."]}}